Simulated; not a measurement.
{"formula": "RbAlF4", "space_group": "P4/mmm", "property": "Seebeck coefficient against doping and temperature", "of": {"carriers": "electrons"}, "method": {"name": "Boltzmann equation at a constant relaxation time, on HSE06's bands with spin–orbit coupling, as our own script fitted them to its levels and r²SCAN's", "program": "The DFT code and BoltzTraP2 26.3.1", "known_error": "In our only tests with gaps over 1 eV in r²SCAN, on three oxides and TiCoSb, whose gaps reach 2.2 eV, it fell short of all 14 measured coefficients, typically by a third."}, "notes": ["BoltzTraP2 interpolated the bands from 139 k-points that symmetry leaves distinct, and misses further points near the edges by about 1 meV.", "Each mass is that of one parabolic band with as many electrons and the same conductivity or Seebeck coefficient.", "The values without an axis are for grains of all orientations side by side.", "While one sign of carrier conducts, the coefficient depends on how the relaxation time changes with energy, and not on its length. The second set of values has scattering in proportion to the density of states, which in doped crystals missed measurements by more, nearly always falling short, and sometimes had the wrong sign.", "The highest power factor is sought among the dopings of 10¹⁷ to 10²¹ per cm³ that give the coefficient the carriers' own sign, and leave the Fermi level within 0.5 eV of the gap.", "Doping only moves the Fermi level in the static crystal's bands, which is crude at 10²¹ per cm³. Phonon drag and polarons are left out, and whether the crystal can be so doped or so heated isn't calculated.", "The remaining notes are on the crystal's structure and ground state.", "A measured crystal that otherwise matches it is reported with a distortion to a lower symmetry, which the calculated one lacks.", "The gap of a halide in r²SCAN is typically 25 to 35% too narrow, by our tests."], "caution": "Some of these results are doubtful; see the notes after them.", "structure": {"cell": {"a": 3.658, "c": 6.267}, "sites": [["Rb", "1a", 0, 0, 0], ["Al", "1d", 0.5, 0.5, 0.5], ["F", "2e", 0, 0.5, 0.5], ["F", "2h", 0.5, 0.5, 0.2186]], "relaxed_in": "r²SCAN", "starting_structure": "a calculated one from the Materials Project"}, "values": {"net_doping_per_cm3": [1e+18, 1e+19, 1e+20, 1e+21], "seebeck_coefficient_microvolt_per_K": {"300 K": [-404, -213, -69, null], "600 K": [-494, -299, -124, null], "900 K": [-547, -350, -166, null]}, "seebeck_coefficient_with_scattering_by_density_of_states_microvolt_per_K": {"300 K": [-356, -171, -46, null], "600 K": [-447, -253, -90, null], "900 K": [-500, -304, -126, null]}, "seebeck_coefficient_by_axis_microvolt_per_K": {"a": {"300 K": [-404, -213, -68, null], "600 K": [-494, -298, -124, null], "900 K": [-547, -350, -166, null]}, "c": {"300 K": [-404, -214, -69, null], "600 K": [-495, -299, -125, null], "900 K": [-548, -351, -167, null]}}, "conductivity_over_relaxation_time_1e18_per_ohm_m_s": {"300 K": [0.056, 0.56, 5.4, null], "600 K": [0.055, 0.55, 5.4, null], "900 K": [0.054, 0.54, 5.3, null]}, "conductivity_over_relaxation_time_by_axis_1e18_per_ohm_m_s": {"a": {"300 K": [0.056, 0.56, 5.4, null], "600 K": [0.055, 0.55, 5.4, null], "900 K": [0.054, 0.54, 5.3, null]}, "c": {"300 K": [0.056, 0.56, 5.4, null], "600 K": [0.055, 0.55, 5.4, null], "900 K": [0.054, 0.54, 5.3, null]}}, "fermi_level_above_the_conduction_band_bottom_eV": {"300 K": [-0.06, 0.01, 0.15, null], "600 K": [-0.17, -0.04, 0.14, null], "900 K": [-0.3, -0.12, 0.11, null]}, "conductivity_mass_in_electron_masses": {"300 K": [0.51, 0.51, 0.52, null], "600 K": [0.51, 0.52, 0.53, null], "900 K": [0.52, 0.52, 0.53, null]}, "seebeck_mass_in_electron_masses": {"300 K": [0.5, 0.5, 0.51, null], "600 K": [0.5, 0.5, 0.51, null], "900 K": [0.51, 0.51, 0.51, null]}, "highest_power_factor_over_relaxation_time_1e10_W_per_m_K2_s": {"300 K": 3.0, "600 K": 8.3, "900 K": 15}, "doping_at_that_power_factor_per_cm3": {"300 K": 3e+19, "600 K": 9e+19, "900 K": 2e+20}, "seebeck_coefficient_at_that_power_factor_microvolt_per_K": {"300 K": -130, "600 K": -132, "900 K": -134}, "gap_of_these_bands_eV": 9.4}, "ground_state": {"method": "r²SCAN", "program": "dft", "energy_above_hull_meV_per_atom": 0, "magnetic_order": "none"}, "notes_on_the_results": {"notes": ["The bands are r²SCAN's, corrected by a fit to HSE06's own levels at 60 k-points. Near the edges the fit misses a point that is left out of it by about 1 meV, on average.", "The bands have a gap of 9.40 eV, against a gap of 8.06 eV in r²SCAN with spin–orbit coupling.", "Within 0.3 eV of their bottom, the conduction bands have minima at Γ (one valley).", "A null Seebeck coefficient at one doping is where the Fermi level would lie over 0.5 eV beyond the gap, which wasn't calculated."]}, "run_times": {"this_property": ["r²SCAN+SOC single point with band energies, 4 runs (6 atoms, 100 k-points): from 10 s (bands at 4 k-points) to 20 s (bands at 54 k-points) on 4 vCPUs (Intel Xeon), summing to 55 s.", "r²SCAN+SOC single point with band energies (6 atoms, 100 k-points, bands at 106 k-points): 13 s on 16 vCPUs (Intel Xeon).", "Gaussian-process model of a hybrid's correction to the bands, 3 runs: 1 s each on 4 vCPUs (AMD EPYC), summing to 3 s.", "HSE06+SOC single point with band energies, 2 runs (6 atoms, 75 k-points, light settings): 28 s (bands at 20 k-points) and 58 s (bands at 28 k-points) on 16 vCPUs (Intel Xeon).", "BoltzTraP2, band interpolation and Boltzmann transport (6 atoms, 7 bands, 139 irreducible k-points): 8 s on 4 vCPUs (AMD EPYC).", "BoltzTraP2, band interpolation and search for valleys (6 atoms, 7 bands, 139 irreducible k-points): 3 s on 4 vCPUs (AMD EPYC).", "Together these used 31 vCPU-minutes."]}}